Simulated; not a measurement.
{"formula": "K3NaCr2Br9", "space_group": "P-3m1", "property": "Bader charges", "method": {"name": "r²SCAN+U+rVV10 (U = 1 eV on Cr), with Bader's analysis of the density", "program": "our DFT code", "known_error": "In our tests on over 100 crystals, our DFT code's and VASP's mean charges of an element differed by 0.01 e in the median, and by about 0.3 e at most, in perchlorates, where our DFT code's match a calculation with all the electrons."}, "notes": ["Sites are numbered by element in the order of the structure's list, and are given only where an element's atoms differ by 0.05 e or more.", "A Bader charge is not an oxidation state: in a salt it's usually smaller, and in an alloy it also counts how the atoms share the space.", "Our own script averages the atoms' charges, and gives any maximum of the density on a bond between two like atoms of a non-metal or metalloid to those atoms.", "The remaining notes are on the crystal's structure and ground state.", "In our tests on five chlorides and bromides, the gap in r²SCAN with a U was up to 1.5 eV too narrow.", "r²SCAN+U+rVV10 can choose the wrong magnetic order, or give one to a crystal that really has none."], "caution": "The crystal's structure or ground state is in some doubt; see the notes after the results.", "structure": {"cell": {"a": 7.432, "c": 9.195}, "sites": [["K", "1a", 0, 0, 0], ["K", "2d", "1/3", "2/3", 0.344], ["Na", "1b", 0, 0, 0.5], ["Cr", "2d", "1/3", "2/3", 0.8358], ["Br", "3e", 0.5, 0, 0], ["Br", "6i", 0.1724, 0.8276, 0.6813]], "relaxed_in": "r²SCAN+U+rVV10 (U = 1 eV on Cr)", "starting_structure": "a calculated one from the Alexandria database"}, "values": {"mean_charges_e": {"K": 0.89, "Na": 0.86, "Cr": 1.41, "Br": -0.71}, "charges_of_unlike_sites_e": {"Br1": -0.69, "Br2": -0.72}, "mean_basin_volumes_Å3": {"K": 24.1, "Na": 8.4, "Cr": 10.9, "Br": 37.5}}, "ground_state": {"method": "r²SCAN+U+rVV10", "program": "our DFT code", "energy_above_hull_meV_per_atom": 55, "magnetic_order": "ferromagnetic", "kind_of_order_is_decided_in_this_method": false}, "notes_on_the_results": {"notes": ["The remaining notes are on the crystal's structure and ground state.", "The magnetic order is undecided, since an order that lay near or below parallel spins in rougher runs has no final run on this structure.", "A distortion to a lower symmetry strains the crystal by up to 1.1% and shifts atoms by up to 0.06 Å, which is averaged out in the structure that is given."]}, "run_times": {"this_property": ["Our DFT code, r²SCAN+U+rVV10 single point with Bader charges (30 atoms, 144 k-points, spin-polarised): 7.7 min on 16 vCPUs (Intel Xeon)."]}}